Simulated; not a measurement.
{"formula": "SrB2S4", "space_group": "P2_1/c", "property": "point defect", "of": {"defect": "Cl on S's site", "site": ["S", "4e", 0.2673, 0.0075, 0.8563]}, "method": {"name": "HSE06 supercell at one k-point, with the atoms held where r²SCAN left them after a search in PBEsol, and corrected for its size", "program": "VASP 6.6.1, with our DFT code for the band gap and the permittivities, and pydefect 0.10.1 for the correction", "known_error": "Twenty donors' levels were 0.13 eV from measured ones on average, but the eight deeper than 0.1 eV were 0.3 off and the worst 1.2."}, "notes": ["Only the nearest neighbours are listed, so longer bonds may be left out.", "The remaining notes are on the crystal's structure and ground state.", "The gap in r²SCAN is typically 20 to 30% too narrow, by our tests."], "caution": "Some of these results are doubtful; see the notes after them.", "values": {"host_band_gap_eV": 3.83, "stable_charges": [1, -1], "transition_levels": [{"charges": "+1/-1", "above_valence_band_eV": 2.11, "below_conduction_band_eV": 1.71}]}, "structure": {"cell": {"a": 6.512, "b": 14.204, "c": 6.12, "beta": 109.98}, "sites": [["Sr", "4e", 0.1889, 0.1032, 0.3043], ["B", "4e", 0.2709, 0.7278, 0.8202], ["B", "4e", 0.4657, 0.5839, 0.5689], ["S", "4e", 0.0857, 0.7389, 0.0062], ["S", "4e", 0.2673, 0.0075, 0.8563], ["S", "4e", 0.3708, 0.5998, 0.8301], ["S", "4e", 0.4724, 0.1957, 0.0609]], "relaxed_in": "r²SCAN", "starting_structure": "a measured one from the Crystallography Open Database"}, "ground_state": {"method": "r²SCAN", "program": "our DFT code", "energy_above_hull_meV_per_atom": 0, "magnetic_order": "none"}, "notes_on_the_results": {"notes": ["Charges from +1 to −1 were calculated, in a supercell of 84 atoms whose images lie 10.3 Å apart. There, at one mean-value k-point, away from Γ, VASP relaxed 14 defect structures with PBEsol, and then, with r²SCAN, the best at each charge that the defect held. A relaxation stops, often at its first step in the second functional, once it is predicted to gain under 4 meV more in the first or 8 meV in the second, and that gain is counted. One that runs out of steps may have up to 50 meV left. The size correction (after Kumagai and Oba) uses a static permittivity of 8.4 to 10.9 by axis. Of three sites it is on the one that is lowest at a charge of +1, by 0.43 and 0.45 eV in PBEsol. Its other charges were started only there, and on another site its levels may differ. Of the four sites that S has, only three were calculated.", "VASP then ran HSE06 on three of the defect's structures and on the perfect cell, with the atoms held. Those are the states that were stable in r²SCAN or might become so, and the hybrid hasn't tested any other charge. The valence-band top is the perfect cell's highest level, moved by r²SCAN's step from its k-point to the true top, and the gap of 3.8 eV is HSE06's by our DFT code.", "As the Fermi level rises through the gap, the defect's charge goes from +1 to −1. (+1/−1) lies 2.11 eV above the valence-band top and 1.71 eV below the conduction-band bottom. It takes more than one electron at once (negative U), and there the charge 0 lies 0.21 eV higher.", "Counting from the valence-band top, the study from r²SCAN's energies, in the same gap, has (+1/−1) at 2.07 eV.", "At a charge of +1, it has 1 B at 1.98 Å, where S had 2 B at 1.97 Å (of which 1 B is now 2.99 Å away), and lies 0.5 Å off the site. At a charge of −1, it has 3 Sr at 2.73 to 3.20 Å, 2 B at 3.02 to 3.09 Å and 2 S at 3.26 to 3.29 Å, where S had 2 B at 1.97 Å, 1 S at 3.06 Å and 1 Sr at 3.25 Å, and lies 1.1 Å off the site, and one S atom has moved 0.7 Å away from the defect's site.", "HSE06 often makes so wide a gap too narrow, by a few tenths of an eV or, in the widest, by over 2 eV, so levels may lie further from one edge or both than is given, and one just inside the true gap may be missed."]}, "run_times": {"this_property": ["Our DFT code, r²SCAN single point (28 atoms, 20 k-points): 17 s on 4 vCPUs (AMD EPYC).", "Our DFT code, HSE06 single point with band energies (28 atoms, 12 k-points, bands at 1 k-point): 1.8 min on 16 vCPUs (AMD EPYC).", "Our DFT code, r²SCAN single point with band energies (28 atoms, 40 k-points, bands at 4 k-points): 12 s on 16 vCPUs (AMD EPYC).", "Our DFT code, r²SCAN DFPT Γ-point phonons, permittivity and Born charges with their ground state (28 atoms, 20 k-points, 80-point k-mesh for the density and further k-points of its own for the field's response): 2.5 min on 16 vCPUs (AMD EPYC).", "pydefect, finite-size charge corrections, 15 runs: 2 to 4 s each on 4 vCPUs, summing to 44 s.", "Its runs, timed or not, include those on the perfect crystal, and the semilocal search for the defect's structures."]}}